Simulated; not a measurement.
{"formula": "CaMg2N2", "space_group": "P-3m1", "property": "vacancy", "of": {"defect": "Ca vacancy", "charge": 0}, "method": {"name": "r²SCAN supercell, relaxed in a fixed cell", "program": "dft", "known_error": "In 25 pure metals the vacancy's energy was 0.3 eV from the measured one on average and up to 1.1 eV off, and five vacancies other than O's in compounds with a gap were 0.2 to 1.1 eV too low; no alloy or metallic compound was checked, and of magnetic compounds only two oxides, whose O vacancies were 0.3 and 0.9 eV too high."}, "notes": ["It is in a supercell of 90 atoms that repeats every 10.6 Å.", "In the compound the chemical potential of Ca is at most its element's, and wherever it is lower, the vacancy costs less by as much.", "Only the neutral defect was calculated, though in a crystal with a gap a charged one may cost less.", "The remaining notes are on the crystal's structure and ground state.", "The gap in r²SCAN is typically 20 to 30% too narrow, by our tests."], "caution": "Some of these results are doubtful; see the notes after them.", "values": {"formation_energy_with_its_atom_put_in_its_element_eV": 5.59, "the_same_with_no_atom_moved_eV": 7.24, "element_as": "fcc Ca (space group Fm-3m)", "change_of_net_moment_muB": 0.0}, "structure": {"cell": {"a": 3.53, "c": 6.056}, "sites": [["Ca", "1a", 0, 0, 0], ["Mg", "2d", "1/3", "2/3", 0.3598], ["N", "2d", "1/3", "2/3", 0.7331]], "relaxed_in": "r²SCAN", "starting_structure": "a calculated one from the Materials Project"}, "ground_state": {"method": "r²SCAN", "program": "dft", "energy_above_hull_meV_per_atom": 0, "magnetic_order": "none"}, "notes_on_the_results": {"notes": ["Relaxing moves the nearest atoms: 6 N by 0.13 Å outwards; 6 Mg by 0.21 Å inwards.", "The crystal's gap in r²SCAN is 2.77 eV, and the vacancy leaves 2.0 holes in the valence band or near it. Electrons or holes crowd the band of so small a cell, and an estimate of that, 0.19 eV, has been taken off the energy. Even so, the vacancy's energy can lie 0.5 eV from a lone one's.", "Many real oxides, nitrides and halides trap a hole on one or two anions beside a cation's vacancy, and a functional without exact exchange tends to spread it. So such a vacancy's empty levels may lie much deeper in the gap, and nothing here shows that it is a shallow acceptor.", "A learned potential (PET-OMat) gave DFT its first guess, and found no other low minimum by pushing the atoms around this vacancy. Two further starting structures for DFT had a new bond between two of the vacancy's anions. Those gave no clearly lower form."]}, "run_times": {"this_property": ["The learned potential PET-OMat, relaxations of a supercell with a vacancy (89 atoms, 1 defect position): 41 s on 16 vCPUs (AMD EPYC).", "r²SCAN relaxation in a fixed cell (89 atoms, 9 k-points, 5 steps): 14 s on 16 vCPUs (AMD EPYC).", "r²SCAN single point, 4 runs: from 5 s (5 atoms, 162 k-points) to 2.8 min (89 atoms, 9 k-points, spin-polarised) on 4 vCPUs, summing to 4.1 min.", "r²SCAN single point, 6 runs (89 atoms): from 10 s (9 k-points) to 80 s (9 k-points, spin-polarised) on 16 vCPUs (AMD EPYC), summing to 4.5 min.", "r²SCAN relaxation in a fixed cell, 3 runs (9 k-points): from 12 s (90 atoms, 4 steps) to 72 s (89 atoms, 11 steps) on 16 vCPUs (AMD EPYC), summing to 2.4 min.", "Together these used 2.4 vCPU-hours.", "Its runs, timed or not, include those on the perfect crystal, but not any shared ones behind its element's energy."]}}